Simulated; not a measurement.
{"formula": "CuSe3I", "space_group": "R-3m", "property": "Bader charges", "method": {"name": "r²SCAN+rVV10, with Bader's analysis of the density", "program": "our DFT code", "known_error": "In our tests on over 100 crystals, our DFT code's and VASP's mean charges of an element differed by 0.01 e in the median, and by about 0.3 e at most, in perchlorates, where our DFT code's match a calculation with all the electrons."}, "notes": ["A Bader charge is not an oxidation state: in a salt it's usually smaller, and in an alloy it also counts how the atoms share the space.", "Our own script averages the atoms' charges, and gives any maximum of the density on a bond between two like atoms of a non-metal or metalloid to those atoms.", "The values leave out spin–orbit coupling.", "The remaining notes are on the crystal's structure and ground state.", "r²SCAN+rVV10 puts Cu's and Ag's filled d levels too high, so such a compound's gap is typically 0.6 to 1.1 eV too narrow, and can close."], "structure": {"cell": {"a": 14.045, "c": 14.22}, "sites": [["Cu", "18h", 0.1649, 0.8351, 0.2207], ["Se", "18h", 0.0866, 0.9134, 0.1186], ["Se", "18h", 0.087, 0.913, 0.5404], ["Se", "18h", 0.088, 0.912, 0.8062], ["I", "18f", 0.3501, 0, 0]], "relaxed_in": "r²SCAN+rVV10", "starting_structure": "a measured one from the Crystallography Open Database"}, "values": {"mean_charges_e": {"Cu": 0.41, "Se": 0.0, "I": -0.41}, "mean_basin_volumes_Å3": {"Cu": 15.0, "Se": 26.8, "I": 39.4}}, "ground_state": {"method": "r²SCAN+rVV10", "program": "our DFT code", "energy_above_hull_meV_per_atom": 0, "magnetic_order": "none"}, "run_times": {"this_property": ["Our DFT code, r²SCAN+rVV10 single point with Bader charges (30 atoms, 54 k-points): 30 s on 16 vCPUs (AMD EPYC)."]}}